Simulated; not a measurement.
{"formula": "Y8FeGa2", "space_group": "C2/m", "property": "orbital make-up of the electronic states", "method": {"name": "r²SCAN, with Löwdin's projections of the states", "program": "our DFT code", "known_error": "In our tests on 61 crystals, our DFT code and VASP agreed within 0.05 eV on a centre and 1 point on a share nine times in ten, but another choice of orbitals often changes a share by 10 to 60% of itself, and typically moves a centre by 0.1 eV, or by 0.3 for an early metal's d and 0.7 for a metal's p."}, "notes": ["Our DFT code projects the states on free atoms' orbitals, made orthogonal by Löwdin's method, and our own script averages over energy, so counts and shares are approximate.", "A shell's centre is the mean energy of the middle 80% of its filled states, over all its element's atoms, and its marks are the means around their 10% and 90% points. Its count includes its share of the bonds, so a formally empty shell has one too.", "Energies are from the Fermi level, and states are counted down to −12 eV, or −17 for Y 4d, Ga 4s and Ga 4p. A shell may have gaps between its marks, so its centre is a mean and needn't be a level. Weight in a distant band can pull a mark far out, and the centre too.", "Densities of states are of both spins, and are converged to about 5%, except beside narrow peaks and in dips. Those at the Fermi level are averaged over about 0.1 eV, so beside a steep edge they take in its tail.", "The rest of the states lies in shells that aren't named, such as most elements' outer s, or in no orbital, as between the atoms. Most metals' empty p shells aren't projected on, so their neighbours' counts and shares take in part of that weight.", "The d shell of Y is wide enough to take in part of the neighbours' states, so its weight in the filled states and at the Fermi level can be too high.", "The remaining notes are on the crystal's structure and ground state.", "r²SCAN puts the magnetic metals Cr, Fe and Co too low in energy beside many of their compounds, so one that has been made can seem unstable, most of all where that element is among its competing phases.", "r²SCAN can give a metal moments that are too large, or that the real one lacks, and can choose the wrong order."], "caution": "The crystal's structure or ground state is in some doubt; see the notes after the results.", "structure": {"cell": {"a": 18.397, "b": 5.023, "c": 6.667, "beta": 105.08}, "sites": [["Y", "4i", 0.0904, 0, 0.4598], ["Y", "4i", 0.1584, 0, 0.9772], ["Y", "4i", 0.2962, 0, 0.6794], ["Y", "4i", 0.4767, 0, 0.2137], ["Fe", "2a", 0, 0, 0], ["Ga", "4i", 0.3159, 0, 0.2553]], "relaxed_in": "r²SCAN", "starting_structure": "a calculated one from the Alexandria database"}, "values": {"filled_shells": {"Y 4d": {"electrons_per_atom": 2.1, "centre_eV": -1.32, "lower_mark_eV": -3.5, "upper_mark_eV": -0.3}, "Fe 3d": {"electrons_per_atom": 6.7, "centre_eV": -2.26, "lower_mark_eV": -3.2, "upper_mark_eV": -0.6}, "Ga 4s": {"electrons_per_atom": 1.2, "centre_eV": -6.4, "lower_mark_eV": -6.9, "upper_mark_eV": -4.7}, "Ga 4p": {"electrons_per_atom": 2.6, "centre_eV": -1.8, "lower_mark_eV": -3.1, "upper_mark_eV": -0.7}}, "states_at_the_fermi_level_per_eV_per_atom": 0.83, "mean_states_per_eV_per_atom_in_ranges_from_the_fermi_level": {"−1.5 to 0 eV": 0.99, "−0.3 to 0 eV": 0.76, "0 to 0.3 eV": 1.01, "0 to 1.5 eV": 1.1}, "shares_at_the_fermi_level_percent": {"Y 4d": 78, "Ga 4p": 6, "Fe 3d": 5, "the rest": 11}, "states_at_the_fermi_level_per_eV_per_atom_of_its_element": {"Y 4d": 0.89, "Fe 3d": 0.47, "Ga 4s": 0.016, "Ga 4p": 0.28}}, "ground_state": {"method": "r²SCAN", "program": "our DFT code", "energy_above_hull_meV_per_atom": 112, "magnetic_order": "ferromagnetic", "kind_of_order_is_decided_in_this_method": false}, "notes_on_the_results": {"notes": ["Within 1.5 eV of the Fermi level the density of states, per eV and atom and averaged over about 0.1 eV, is highest (1.34) at −0.75 eV. Within 1.5 eV of the Fermi level it is lowest (0.74) at −0.20 eV.", "The remaining notes are on the crystal's structure and ground state.", "The magnetic order is undecided, since the lowest states are too close to rank with confidence."]}, "run_times": {"this_property": ["Our DFT code, r²SCAN single point with density of states (11 atoms, 384 k-points, 1,960-point k-mesh for the density of states, spin-polarised): 3.0 min on 16 vCPUs (AMD EPYC)."]}}